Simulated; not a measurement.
{"formula": "SrBiNpO6", "space_group": "P-31c", "property": "refractive index and optical absorption", "method": {"name": "r²SCAN by independent particles, moved to HSE06's gap, without excitons, local fields, phonons or spin–orbit coupling", "program": "dft", "known_error": "In our tests on 54 crystals with direct gaps over 1.2 eV, it missed the refractive index measured below the gap by 3% on average, while Abbe numbers were about a quarter too high, and absorption near the edge was often only half the measured."}, "notes": ["The onsets share the error of HSE06's gap. In our three tests on gaps that end in an empty f level, HSE06 without spin–orbit coupling lay 0 to 1.1 eV above the measured optical gap.", "The remaining notes are on the crystal's structure and ground state.", "Where empty 5f levels set the gap, that in r²SCAN can be far narrower than a hybrid functional's, and we haven't tested it against measurement.", "With spin–orbit coupling a gap in r²SCAN is usually too narrow, so it needn't be nearer the real one than the gap without."], "caution": "Some of these results are doubtful; see the notes after them.", "values": {"refractive_index_at_long_wavelengths": 2.15, "electronic_permittivity": 4.63, "refractive_index_at_589_nm": 2.25, "refractive_index_at_589_nm_by_polarisation": {"across c": 2.35, "along c": 2.03}, "birefringence_at_long_wavelengths": 0.268, "birefringence_at_589_nm": 0.318, "abbe_number": 15, "onset_of_direct_absorption_at_1_per_μm_eV": 3.01, "onset_above_band_gap_eV": 0.13, "onset_of_direct_absorption_at_10_per_μm_eV": 3.77, "direct_absorption_at_589_nm_per_μm": 0, "efficiency_of_an_ideal_solar_cell_0.5_μm_thick_by_direct_absorption_percent": 2.9}, "structure": {"cell": {"a": 5.902, "c": 9.929}, "sites": [["Sr", "2b", 0, 0, 0], ["Bi", "2c", "1/3", "2/3", 0.25], ["Np", "2d", "2/3", "1/3", 0.25], ["O", "12i", 0.04, 0.383, 0.6402]], "relaxed_in": "r²SCAN", "starting_structure": "a calculated one from the Alexandria database"}, "ground_state": {"method": "r²SCAN", "program": "dft", "energy_above_hull_meV_per_atom": 114, "magnetic_order": "none"}, "notes_on_the_results": {"notes": ["Every transition is moved up by 1.49 eV, which makes the least direct gap 2.90 eV, as in HSE06. That is also its band gap, to within 0.02 eV.", "The transition across r²SCAN's least direct gap, at M, is forbidden or nearly so: its Kane energy 2|p|²/m is under 0.01 eV. No transition at that point up to 3.0 eV higher has a mean Kane energy of 1 eV.", "The polarisations' onsets lie close together: their spread, from where one reaches 1 per μm to where all do, is 0.01 eV.", "Up to 10 eV, the mean ε₂, smoothed by 0.1 eV, has 5 peaks, of which the lowest in energy and the most prominent are 3.9 at 3.9 eV, 5.1 at 4.5 eV, 8.6 at 7.4 eV and 6.9 at 8.5 eV.", "Sunlight (AM1.5G) offers 2.5 mA/cm² above the band gap of 2.88 eV, of which a film 500 nm thick on a mirror, with no reflection at its front, absorbs 1.2. With only the radiative loss of a perfect absorber with that gap, a film's efficiency would be 2.9%. That is as uncertain as the absorption near the edge.", "The shift exceeds the gap that it corrects, so the strength of the absorption near the edge is uncertain. With an empty 5f shell, the real absorption can begin far under HSE06's gap. UO₃'s begins about 1 eV under it (Wei et al., Chem. Sci. 16, 6744, 2025), and uranyl salts absorb from 2.5 eV (Skrodzki et al., Sci. Rep. 8, 11629, 2018), though our HSE06 gives UO₂F₂ a gap of 5.0 eV. If p, d or f levels of Bi and Np form a band edge, spin–orbit coupling mixes them, which can brighten a weak or forbidden transition, though not one that parity forbids. r²SCAN misplaces the f levels of Np, so the transitions from or to them are unreliable.", "Spin–orbit coupling, which is left out, narrows the least direct gap by 0.33 eV, and may move the onsets by as much. The Abbe number would be lower, with the edge so near to blue light. A solar cell's efficiency could be far from this one."]}, "run_times": {"this_property": ["HSE06 single point with band energies (18 atoms, 75 k-points, bands at 3 k-points): 99 s on 16 vCPUs (AMD EPYC).", "r²SCAN single point with independent-particle optics, 2 runs (18 atoms, 75 k-points): 17 s (1 k-point for the optics, 59 empty bands) and 5.6 min (95 empty bands, k·p interpolation between the k-points) on 4 vCPUs (AMD EPYC).", "Together these used 50 vCPU-minutes."]}}